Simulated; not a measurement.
{"formula": "Ba5Se4S", "space_group": "Immm", "property": "shifts of the vibrations at Γ with pressure", "method": {"name": "harmonic modes at Γ, from force constants by displacements in r²SCAN+rVV10, in cells with 2% less and more volume, with the shape and atoms relaxed", "program": "The DFT code, with our own scripts for the modes and their slopes", "known_error": "In our tests on 14 insulators without moments, half of 62 measured slopes, all under 10 cm⁻¹ per GPa, were met within 0.4, and nine in ten within 1.1."}, "notes": ["A Grüneisen parameter is −d ln ν/d ln V, and a slope is that times the frequency over the bulk modulus, both at zero pressure and 0 K.", "In our tests, two codes' Grüneisen parameters differed by up to 0.15 for lines above 170 cm⁻¹, and mostly by up to 0.4 for those from 90 to 150, and none under 90 was compared. For a line near 90 cm⁻¹ that pressure softens fast, they were −5.9 and −4.4.", "Polar modes are taken at their transverse frequencies.", "The remaining notes are on the crystal's structure and ground state.", "The gap in r²SCAN+rVV10 is typically 20 to 30% too narrow, by our tests."], "structure": {"cell": {"a": 4.64, "b": 6.57, "c": 23.216}, "sites": [["Ba", "2a", 0, 0, 0], ["Ba", "4i", 0, 0, 0.2007], ["Ba", "4i", 0, 0, 0.4036], ["Se", "4j", 0.5, 0, 0.0996], ["Se", "4j", 0.5, 0, 0.3016], ["S", "2d", 0.5, 0, 0.5]], "relaxed_in": "r²SCAN+rVV10", "starting_structure": "a calculated one from the Alexandria database"}, "values": {"highest_mode_slope_cm-1_per_GPa": 5.7, "highest_mode_gruneisen_parameter": 1.21, "least_gruneisen_parameter_of_modes_from_50_cm-1": -0.6, "modes": [{"frequency_cm-1": 51, "symmetry": "B3g", "allowed_in": "Raman", "gruneisen_parameter": -0.6, "slope_cm-1_per_GPa": -0.7, "kinetic_energy_and_motion": "Ba 64%, Se 36%"}, {"frequency_cm-1": 51, "symmetry": "B2u", "allowed_in": "infrared", "gruneisen_parameter": -0.3, "slope_cm-1_per_GPa": -0.4, "kinetic_energy_and_motion": "Ba 76%, Se 21%"}, {"frequency_cm-1": 62, "symmetry": "B2g", "allowed_in": "Raman", "gruneisen_parameter": 0.6, "slope_cm-1_per_GPa": 0.9, "kinetic_energy_and_motion": "Ba 73%, Se 27%"}, {"frequency_cm-1": 66, "symmetry": "B3u", "allowed_in": "infrared", "gruneisen_parameter": 0.7, "slope_cm-1_per_GPa": 1.1, "kinetic_energy_and_motion": "Ba 83%"}, {"frequency_cm-1": 67, "symmetry": "B2g", "allowed_in": "Raman", "gruneisen_parameter": 2.2, "slope_cm-1_per_GPa": 3.5, "kinetic_energy_and_motion": "Ba 89%"}, {"frequency_cm-1": 70, "symmetry": "B3u", "allowed_in": "infrared", "gruneisen_parameter": 2.1, "slope_cm-1_per_GPa": 3.5, "kinetic_energy_and_motion": "Ba 85%"}, {"frequency_cm-1": 79, "symmetry": "Ag", "allowed_in": "Raman", "gruneisen_parameter": 0.4, "slope_cm-1_per_GPa": 0.7, "kinetic_energy_and_motion": "Ba 70%, Se 30%"}, {"frequency_cm-1": 80, "symmetry": "B1u", "allowed_in": "infrared", "gruneisen_parameter": 0.6, "slope_cm-1_per_GPa": 1.1, "kinetic_energy_and_motion": "Ba 77%, Se 22%"}, {"frequency_cm-1": 85, "symmetry": "B3g", "allowed_in": "Raman", "gruneisen_parameter": -0.2, "slope_cm-1_per_GPa": -0.5, "kinetic_energy_and_motion": "Ba 68%, Se 32%"}, {"frequency_cm-1": 86, "symmetry": "B2u", "allowed_in": "infrared", "gruneisen_parameter": 0.8, "slope_cm-1_per_GPa": 1.7, "kinetic_energy_and_motion": "Ba 80%, Se 20%"}, {"frequency_cm-1": 94, "symmetry": "Ag", "allowed_in": "Raman", "gruneisen_parameter": 1.5, "slope_cm-1_per_GPa": 3.4, "kinetic_energy_and_motion": "Ba 70%, Se 30%"}, {"frequency_cm-1": 96, "symmetry": "B1u", "allowed_in": "infrared", "gruneisen_parameter": 1.6, "slope_cm-1_per_GPa": 3.8, "kinetic_energy_and_motion": "Ba 74%, Se 23%"}, {"frequency_cm-1": 108, "symmetry": "B2g", "allowed_in": "Raman", "gruneisen_parameter": 1.8, "slope_cm-1_per_GPa": 4.6, "kinetic_energy_and_motion": "Se 89%; stretches Ba–Se"}, {"frequency_cm-1": 108, "symmetry": "B3u", "allowed_in": "infrared", "gruneisen_parameter": 1.9, "slope_cm-1_per_GPa": 5.0, "kinetic_energy_and_motion": "Se 75%, Ba 25%; stretches Ba–Se"}, {"frequency_cm-1": 114, "symmetry": "B2g", "allowed_in": "Raman", "gruneisen_parameter": 2.1, "slope_cm-1_per_GPa": 5.7, "kinetic_energy_and_motion": "Se 74%, Ba 26%; stretches Ba–Se"}, {"frequency_cm-1": 116, "symmetry": "B1u", "allowed_in": "infrared", "gruneisen_parameter": 2.0, "slope_cm-1_per_GPa": 5.6, "kinetic_energy_and_motion": "Se 57%, Ba 40%; stretches Ba–Se"}, {"frequency_cm-1": 117, "symmetry": "B3u", "allowed_in": "infrared", "gruneisen_parameter": 2.0, "slope_cm-1_per_GPa": 5.6, "kinetic_energy_and_motion": "Se 66%, Ba 34%; stretches Ba–Se"}, {"frequency_cm-1": 118, "symmetry": "B2u", "allowed_in": "infrared", "gruneisen_parameter": 2.1, "slope_cm-1_per_GPa": 6.0, "kinetic_energy_and_motion": "Se 60%, Ba 39%; stretches Ba–Se"}, {"frequency_cm-1": 122, "symmetry": "B3g", "allowed_in": "Raman", "gruneisen_parameter": 2.2, "slope_cm-1_per_GPa": 6.5, "kinetic_energy_and_motion": "Se 64%, Ba 36%; stretches Ba–Se"}, {"frequency_cm-1": 125, "symmetry": "B2u", "allowed_in": "infrared", "gruneisen_parameter": 2.3, "slope_cm-1_per_GPa": 6.8, "kinetic_energy_and_motion": "Se 61%, Ba 36%; stretches Ba–Se"}, {"frequency_cm-1": 125, "symmetry": "Ag", "allowed_in": "Raman", "gruneisen_parameter": 1.9, "slope_cm-1_per_GPa": 5.8, "kinetic_energy_and_motion": "Se 70%, Ba 30%; stretches Ba–Se"}, {"frequency_cm-1": 127, "symmetry": "B3g", "allowed_in": "Raman", "gruneisen_parameter": 2.3, "slope_cm-1_per_GPa": 7.0, "kinetic_energy_and_motion": "Se 68%, Ba 32%; stretches Ba–Se"}, {"frequency_cm-1": 135, "symmetry": "B1u", "allowed_in": "infrared", "gruneisen_parameter": 1.6, "slope_cm-1_per_GPa": 5.2, "kinetic_energy_and_motion": "Se 58%, Ba 32%; stretches Ba–Se"}, {"frequency_cm-1": 142, "symmetry": "B2u", "allowed_in": "infrared", "gruneisen_parameter": 1.8, "slope_cm-1_per_GPa": 6.0, "kinetic_energy_and_motion": "S 90%; stretches Ba–S"}, {"frequency_cm-1": 153, "symmetry": "Ag", "allowed_in": "Raman", "gruneisen_parameter": 1.0, "slope_cm-1_per_GPa": 3.6, "kinetic_energy_and_motion": "Se 70%, Ba 30%; stretches Ba–Se"}, {"frequency_cm-1": 158, "symmetry": "B3u", "allowed_in": "infrared", "gruneisen_parameter": 2.2, "slope_cm-1_per_GPa": 8.2, "kinetic_energy_and_motion": "S 93%; stretches Ba–S"}, {"frequency_cm-1": 198, "symmetry": "B1u", "allowed_in": "infrared", "gruneisen_parameter": 1.21, "slope_cm-1_per_GPa": 5.7, "kinetic_energy_and_motion": "S 80%; stretches Ba–S"}], "bulk_modulus_GPa": 42, "percent_change_of_axes_for_1_percent_of_volume": {"a": 0.33, "b": 0.34, "c": 0.33}}, "ground_state": {"method": "r²SCAN+rVV10", "program": "dft", "energy_above_hull_meV_per_atom": 4, "magnetic_order": "none"}, "notes_on_the_results": {"notes": ["A separate calculation of its harmonic spectrum, by frozen waves, found no imaginary mode at its own wavevectors."]}, "run_times": {"this_property": ["r²SCAN+rVV10 relaxation in a fixed cell, 6 runs (10 atoms, 120 k-points): from 8 s (2 steps) to 14 s (3 steps) on 16 vCPUs (AMD EPYC), summing to 67 s.", "r²SCAN+rVV10 finite-difference Γ-point phonons with their ground state, 3 runs (10 atoms, 40 k-points): 88 to 96 s each on 16 vCPUs (Intel Xeon), summing to 4.6 min.", "Together these used 92 vCPU-minutes."]}}